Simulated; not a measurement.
{"conductor": "ZrSi2 (C49)", "space_group": "Cmcm", "grain_boundary": "asymmetric 96° boundary (1 -13 4)/(-1 5 5)", "series": ["Asymmetric high-angle grain boundaries in ZrSi2 (C49)"], "method_of_the_energies": "Plane-wave PAW DFT in our DFT code, at 0 K, without vibrations or spin–orbit coupling. The periodic cell has 276 atoms, and two boundaries about 16 Å apart, which an inversion makes alike. r²SCAN relaxed its atoms (to 0.015 eV/Å, on a coarser mesh, and without the program's test for saddles) and its third vector. The energies are single points on a mesh of 14 k-points in the whole zone, in a single layer along the normal, with a Gaussian smearing of 0.15 eV extrapolated to none, and with the search for lower electronic states on. Those in PBEsol and RPBE are on r²SCAN's structures, scaled evenly to each method's own bulk volume. The plane waves fade out smoothly around 450 eV in r²SCAN, 450 eV in PBEsol and 450 eV in RPBE. The boundary's energy is the excess over the perfect crystal, strained as each grain is, on the same k-points in the plane, so that much of their error cancels.", "method_of_the_resistance": "Landauer transmission at zero bias between two semi-infinite perfect crystals, from plane-wave PAW DFT in our DFT code, in r²SCAN, PBEsol and LAK (the meta-GGA of Lebeda, Aschebrock and Kümmel), all on one structure. The junction's potential comes from a slab of 396 atoms, with about 15 Å or more of each crystal, k-points that span 38 Å or more, a Gaussian smearing of 0.1 eV and no search for lower electronic states. Each crystal's potential comes from a bulk run of its own. The plane waves fade out smoothly around 300 eV in r²SCAN, 300 eV in PBEsol and 570 eV in LAK. The conductance per area, G, is averaged over the electrons' energies at 300 K, with the atoms at rest, and is summed over 34 inequivalent k-points in r²SCAN, on a fixed mesh of 8×8. With G₁ and G₂ the perfect crystals' ballistic conductances, the specific resistance is 1/G − (1/G₁ + 1/G₂)/2, a formula that takes the arriving electrons' directions to be randomised. 1 fΩ m² is 10⁻¹⁵ Ω m². The junction is one boundary of the periodic cell, cut midway to the next on each side, and not relaxed again. The program's second, refined self-consistent run was left out.", "structure_found_by": "Learned potentials only proposed the structures. 4 independent searches, and one more from their best, made 12,583 trials on the learned PET-MAD-XS, many with annealing, that varied the grains' slide and the boundary's number of atoms, and exchanged unlike atoms, at the crystal's own composition. The learned PET-MAD ranked the best, and another learned potential annealed the lowest again. r²SCAN relaxed 14 candidates, and this is the lowest that ended soundly, as the relaxation's mesh ranked them. No larger repeat was tried, and the search kept the boundary to a layer about 10 Å thick.", "tests": "These tests began from our usual meshes, which have a single layer of k-points along the normal. We tested one randomly drawn high-angle boundary in each of nine conductors, in r²SCAN. Grains about 1.7 times as thick changed the energy by at most 3%. Outside MoSi2, they changed the resistance by 4% in Cu and by under 2% in the rest. In six, 18 Å of each crystal in place of 11, and a finer sum over k-points, each changed the resistance by under 1%. MoSi2's changed by 7% with a longer slab and by 2% with a finer sum. Searches twice as long, from other seeds, changed the energy by at most 1.9% for eight boundaries in elemental metals and eight in compounds, but two of their resistances by 5 and 9%. For one boundary each in CoAl, RhAl, IrAl, NiSi and NiSi2, 22 Å of each crystal in place of 15 changed the resistance by at most 0.4%, though a crystal's potential had strayed by up to 0.5 eV. On 15 ordered grain boundaries in 11 conductors, 25 Å of each crystal in the slab changed the resistance by at most 0.5%. As a second code, SIESTA with TBtrans repeated 21 of our smaller general boundaries and faults in PBEsol, on the same structures and by the same formula. Of those, 9 had guests, and all were drawn at random. Our DFT code's whole resistance differed from SIESTA's by a median 0.9%, and by at most 19%.", "lab_check": "We found no usable measurement of the resistance of a boundary or fault in such a compound. On elemental metals' clean boundaries this method missed its lab check, as in earlier studies, since real polycrystals resisted up to several times as much. These energies haven't been compared with measurements.", "geometry": {"chosen": "At random, from the boundaries with unlike planes on the two sides that fit a small periodic cell, are turned by over 15° and lie over 10° from a symmetric one. It stands for a general boundary, but isn't a draw from a real film's.", "lower grain": {"plane": "(1 -13 4)", "along_x": "[3 -1 -4]"}, "upper grain": {"plane": "(-1 5 5)", "along_x": "[-5 -1 0]"}, "disorientation_deg": 96, "that_smallest_equivalent_rotation's_axis_from_the_boundary's_normal_deg": 40, "largest_strain_of_either_grain_in_the_plane_percent": 0.37, "r²SCAN_lattice_constants_A": [3.688, 14.865, 3.666]}, "doubts": ["Some of these results are doubtful; see the notes after them."], "energy_J_m2": {"r²SCAN": 0.97, "PBEsol": 1.01, "RPBE": 0.9}, "resistance": {"r²SCAN": {"specific_resistance_fOhm_m2": 3.32, "conductance_per_fOhm_m2": 0.1601, "perfect_crystal's_ballistic_conductance_per_fOhm_m2": {"lower grain": 0.324, "upper grain": 0.361}, "percent_of_channels_reflected": {"lower grain": 50.6, "upper grain": 55.6}, "percent_that_must_reflect_for_want_of_a_channel_at_the_same_wavevector_of_this_cell": {"lower grain": 7.0, "upper grain": 16.0}, "change_in_the_resistance_on_every_other_k_point_percent": 10.7}, "PBEsol": {"specific_resistance_fOhm_m2": 3.22, "conductance_per_fOhm_m2": 0.1647, "perfect_crystal's_ballistic_conductance_per_fOhm_m2": {"lower grain": 0.334, "upper grain": 0.368}, "percent_of_channels_reflected": {"lower grain": 50.6, "upper grain": 55.3}, "percent_that_must_reflect_for_want_of_a_channel_at_the_same_wavevector_of_this_cell": {"lower grain": 6.0, "upper grain": 15.0}, "change_in_the_resistance_on_every_other_k_point_percent": 12.1}, "LAK": {"specific_resistance_fOhm_m2": 3.32, "conductance_per_fOhm_m2": 0.1599, "perfect_crystal's_ballistic_conductance_per_fOhm_m2": {"lower grain": 0.323, "upper grain": 0.362}, "percent_of_channels_reflected": {"lower grain": 50.5, "upper grain": 55.8}, "percent_that_must_reflect_for_want_of_a_channel_at_the_same_wavevector_of_this_cell": {"lower grain": 6.0, "upper grain": 16.0}, "change_in_the_resistance_on_every_other_k_point_percent": 9.7}}, "its_range_across_methods_as_percent_of_their_mean": 3.3, "resistivity_that_one_such_boundary_across_a_line_every_10_nm_would_add_uOhm_cm": {"r²SCAN": 33.2, "PBEsol": 32.2, "LAK": 33.2}, "resistance_over_that_of_a_wall_that_scatters_every_electron_at_random": {"r²SCAN": 1.1, "PBEsol": 1.1, "LAK": 1.1}, "copper_by_the_same_methods": {"of": "the mean of six asymmetric high-angle grain boundaries", "specific_resistance_fOhm_m2": {"r²SCAN": 0.185, "PBEsol": 0.184, "LAK": 0.19}, "this_one's_over_that": {"r²SCAN": 18, "PBEsol": 18, "LAK": 17}}, "another_form_of_this_boundary": {"about": "In r²SCAN, the next form, as the relaxation's mesh ranked them.", "energy_J_m2": 0.97, "specific_resistance_fOhm_m2": 3.25}, "the_boundary": {"about": "In r²SCAN, against the perfect crystal with as many atoms. An atom is disturbed if its dozen or so nearest neighbours lie, as a root mean square, over 0.24 Å from their places on either side, where one of the wrong element counts as missing.", "repeat's_area_A2": 143.5, "excess_volume_A3_per_A2": 0.11, "disturbed_atoms_per_nm2": 30.7, "thickness_of_their_layer_A": 6.0, "change_in_pairs_within_3.22_A_per_nm2": {"Si–Si": 1.7, "Si–Zr": -3.5, "Zr–Zr": 0.0}, "shortest_distances_A": {"Si–Si": {"here": 2.28, "in_the_bulk": 2.39}, "Si–Zr": {"here": 2.64, "in_the_bulk": 2.72}, "Zr–Zr": {"here": 3.4, "in_the_bulk": 3.64}}, "roomiest_hole's_distance_to_its_atoms_A": {"here": 2.29, "in_the_bulk": 2.04}}, "structure": {"repeat_in_the_plane_A": [[11.8294, 0.0, 0.0], [-2.5737, 12.1271, 0.0]], "lower_crystal": {"fills_the_heights_below_A": 0.0, "vectors_A": [[-11.8294, 0.0, 0.0], [2.5737, -12.1271, 0.0], [1.7451, 3.1862, 0.7015]], "atoms_A": [["Zr", 13.914, 1.522, 2.543], ["Zr", 5.426, 7.419, -3.244], ["Si", 8.618, 4.992, -0.122], ["Si", 10.722, 3.949, -0.579], ["Si", 7.911, 6.086, -3.329], ["Si", 11.429, 2.855, 2.628]]}, "atoms_between_A": [["Si", 0.644, 7.151, 0.138], ["Si", 7.409, 9.89, 0.198], ["Zr", 4.917, 11.216, 0.276], ["Zr", 6.093, 4.067, 0.422], ["Si", 3.611, 5.426, 0.502], ["Si", -1.461, 8.203, 0.596], ["Si", 2.39, 10.343, 0.84], ["Si", -0.137, 0.95, 0.869], ["Zr", 9.203, 2.257, 0.941], ["Zr", 7.872, 7.27, 1.163], ["Si", 5.386, 8.606, 1.242], ["Si", 0.291, 11.377, 1.318], ["Si", 6.677, 1.359, 1.5], ["Si", 1.601, 4.146, 1.557], ["Zr", -0.881, 5.479, 1.64], ["Zr", -2.217, 10.49, 1.892], ["Si", 7.123, 11.78, 1.957], ["Si", 4.575, 2.401, 1.971], ["Si", 8.449, 4.522, 2.203], ["Si", 3.369, 7.325, 2.282], ["Zr", 0.876, 8.697, 2.38], ["Zr", 2.05, 1.519, 2.544], ["Si", -0.419, 2.846, 2.599], ["Si", 6.357, 5.575, 2.664], ["Si", -1.612, 7.772, 2.963], ["Si", 5.139, 10.489, 3.003], ["Zr", 2.623, 11.836, 3.088], ["Zr", 3.826, 4.697, 3.202], ["Si", 1.344, 6.069, 3.282], ["Si", 8.119, 8.809, 3.42], ["Si", 9.429, 1.561, 3.684], ["Si", 0.087, 10.987, 3.694], ["Zr", 6.902, 2.832, 3.725], ["Zr", 5.612, 7.849, 3.968], ["Si", 3.129, 9.212, 4.004], ["Si", -1.977, 12.0, 4.285], ["Si", 4.345, 1.984, 4.323], ["Si", -0.643, 4.807, 4.353], ["Zr", 8.677, 6.032, 4.419], ["Si", 2.257, 3.11, 4.714], ["Zr", 7.342, 11.075, 4.723], ["Si", 7.437, 0.226, 4.743], ["Si", 6.163, 5.061, 4.989], ["Si", 1.118, 8.07, 5.106], ["Zr", -1.406, 9.357, 5.257], ["Si", 9.116, 3.454, 5.271], ["Zr", -0.249, 2.26, 5.373], ["Si", 4.11, 6.156, 5.467], ["Si", 7.976, 8.242, 5.755], ["Si", 2.911, 11.065, 5.788], ["Si", -0.76, 6.728, 5.955], ["Zr", 1.59, 5.435, 5.983], ["Zr", 2.85, 0.388, 6.023], ["Si", 5.954, 9.221, 6.296], ["Si", 7.19, 2.161, 6.446], ["Zr", 4.536, 3.432, 6.541], ["Zr", 3.375, 8.441, 6.687], ["Si", 0.931, 9.936, 6.844], ["Si", -2.287, 11.41, 6.902], ["Si", 10.094, 0.628, 6.932], ["Si", 1.857, 2.899, 7.012], ["Si", 9.084, 6.442, 7.132], ["Si", 5.273, 0.823, 7.319], ["Zr", 6.334, 6.314, 7.339], ["Zr", 5.197, 11.456, 7.49], ["Si", -0.049, 4.131, 7.632], ["Si", 3.703, 5.86, 7.774], ["Zr", 9.206, 3.603, 8.02], ["Si", -0.781, 9.215, 8.286], ["Si", 6.558, 3.617, 8.329], ["Zr", 8.317, 8.887, 8.348], ["Si", 3.219, 1.798, 8.474], ["Si", 5.376, 8.506, 8.514], ["Zr", 0.312, 1.43, 8.711], ["Si", 2.011, 7.238, 8.809], ["Zr", -0.689, 6.522, 8.957], ["Si", 9.353, 1.087, 9.106], ["Si", 8.24, 5.955, 9.251], ["Si", 3.335, 11.945, 9.292], ["Zr", 0.618, 11.422, 9.478], ["Zr", 2.229, 4.358, 9.561], ["Si", -2.099, 10.921, 9.573], ["Si", 5.019, 5.036, 9.644], ["Si", 6.395, 10.1, 9.869], ["Si", -0.656, 3.724, 9.908], ["Zr", 3.446, 9.328, 10.172], ["Si", 7.855, 2.743, 10.291], ["Si", 0.677, 8.76, 10.297], ["Zr", 5.107, 2.296, 10.385], ["Si", 9.255, 7.691, 10.589], ["Si", 2.213, 1.55, 10.636], ["Zr", 6.334, 7.152, 10.819], ["Si", 3.525, 6.638, 10.952], ["Si", 10.779, 0.493, 10.996], ["Zr", 7.94, 0.065, 11.162], ["Si", 0.317, 5.474, 11.249], ["Si", 2.475, 11.535, 11.403], ["Zr", 9.24, 4.861, 11.501], ["Si", -0.761, 10.42, 11.684], ["Si", 6.458, 4.434, 11.711], ["Zr", 8.297, 9.947, 11.824], ["Si", 3.157, 3.304, 11.961], ["Si", 5.404, 9.374, 12.006], ["Zr", 0.278, 2.652, 12.209], ["Si", 2.117, 8.238, 12.386], ["Si", 9.333, 2.184, 12.389], ["Zr", -0.647, 7.719, 12.518], ["Si", 8.282, 7.115, 12.713], ["Si", 6.018, 1.134, 12.729], ["Zr", 3.137, 0.47, 12.934], ["Si", 4.999, 6.071, 13.058], ["Si", -2.188, 12.087, 13.093], ["Zr", 2.231, 5.543, 13.193], ["Si", -0.646, 4.916, 13.404], ["Si", 6.352, 11.029, 13.421], ["Zr", 3.463, 10.398, 13.637], ["Si", 7.883, 3.838, 13.767], ["Si", 0.683, 9.894, 13.785], ["Zr", 5.095, 3.372, 13.912], ["Si", 9.238, 8.805, 14.11], ["Si", 2.22, 2.742, 14.114], ["Zr", 6.342, 8.197, 14.313], ["Si", 3.562, 7.706, 14.47], ["Si", 10.76, 1.627, 14.474], ["Zr", 7.977, 1.148, 14.619], ["Si", 0.292, 6.601, 14.81], ["Si", 5.086, 0.53, 14.84], ["Zr", 9.226, 5.972, 15.006], ["Si", -0.769, 11.548, 15.176], ["Si", 6.441, 5.509, 15.176], ["Zr", 8.291, 11.057, 15.324], ["Si", 3.16, 4.428, 15.51], ["Si", 5.395, 10.432, 15.535], ["Zr", 0.267, 3.778, 15.713], ["Si", 2.114, 9.352, 15.873], ["Si", 9.322, 3.29, 15.875], ["Zr", -0.653, 8.851, 16.026], ["Si", 6.041, 2.23, 16.214], ["Si", 8.277, 8.211, 16.224]], "upper_crystal": {"fills_the_heights_above_A": 16.32, "vectors_A": [[-11.8294, 0.0, 0.0], [2.5737, -12.1271, 0.0], [2.8799, -2.2039, 0.6992]], "atoms_A": [["Zr", 12.405, 12.595, 12.918], ["Zr", 5.102, 4.459, 17.422], ["Si", 8.273, 8.232, 16.225], ["Si", 9.235, 8.822, 14.115], ["Si", 6.442, 5.498, 15.169], ["Si", 11.066, 11.555, 15.171]]}}, "notes_on_the_results": {"doubts": ["In r²SCAN: a crystal's potential in the slab strays from its bulk's by over 0.15 eV somewhere, so the slab may be too short.", "In PBEsol: the sum over k-points may be over 5% off."]}, "run_times": ["r²SCAN relaxation of the bulk, in our DFT code (6 atoms): 9 s on one H100.", "r²SCAN relaxation of the two strained crystals, in our DFT code (6 atoms): 71 s on one H100.", "search for the boundary's low forms, on the learned potentials PET-MAD-XS and PET-MAD, 5 runs: 6,465 to 6,494 s each on 32 vCPUs (AMD EPYC, Intel Xeon).", "anneals by molecular dynamics, and relaxations with a learned potential, and not DFT, 3 runs (258 to 276 atoms): 427 to 458 s each on one shared H100.", "r²SCAN relaxation of a form of the boundary, in our DFT code, 14 runs (258 to 276 atoms): 13 to 20 s each on one H100.", "r²SCAN single points of the grains' perfect crystals, in our DFT code, 2 runs (6 atoms): 11 to 13 s each on one H100.", "r²SCAN single point of the bicrystal, in our DFT code, 2 runs (276 atoms): 63 s each on one H100.", "PBEsol relaxation of the bulk, in our DFT code (6 atoms): 12 s on one H100.", "PBEsol single point of the bicrystal, in our DFT code (276 atoms): 31 s on one H100.", "PBEsol single points of the grains' perfect crystals, in our DFT code (6 atoms): 29 s on one H100.", "RPBE relaxation of the bulk, in our DFT code (6 atoms): 14 s on one H100.", "RPBE single point of the bicrystal, in our DFT code (276 atoms): 38 s on one H100.", "RPBE single points of the grains' perfect crystals, in our DFT code (6 atoms): 11 s on one H100.", "r²SCAN transmission in our DFT code, 2 runs (396 to 397 atoms): 132 to 142 s each on one H100.", "PBEsol transmission in our DFT code (396 atoms): 140 s on one H100.", "LAK transmission in our DFT code (396 atoms): 544 s on one H100."]}